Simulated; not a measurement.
{"formula": "MgAl2S4", "space_group": "Pnma", "property": "surface energy and band edges", "of": {"face": "(1 0 0)", "termination": "Mg, with 2 S at 0.96 Å beneath it as cut"}, "method": {"name": "r²SCAN on a slab, with HSE06 for the band edges that are marked so", "program": "our DFT code", "known_error": "In our tests on ten faces, ionisation energies were on average 0.4 eV off in HSE06 and 0.8 in r²SCAN, and up to 1.1 and 1.7 too low (MgO), and seven faces' affinities 0.3 and 0.4 eV off on average, and up to 0.9 and 1.2; the surface energy is untested."}, "notes": ["The band edges are the crystal's own, and leave out the face's states in the gap.", "The cut breaks 14.0 Mg–S (2.59 to 2.65 Å) bonds per nm², for the two new faces together.", "The slab is bare and stoichiometric. A learned potential (PET-OMat) chose its cut and starting positions, from which r²SCAN relaxed it, with its middle held. A reconstruction may have been missed.", "The remaining notes are on the crystal's structure and ground state.", "The gap in r²SCAN is typically 20 to 30% too narrow, by our tests."], "caution": "Some of these results are doubtful; see the notes after them.", "values": {"surface_energy_J_per_m2": 0.58, "ionisation_energy_eV": 6.95, "electron_affinity_eV": 3.42, "ionisation_energy_hse06_eV": 7.33, "electron_affinity_hse06_eV": 3.26, "gap_at_face_eV": 3.26, "filled_surface_states_above_valence_top_eV": 0.27, "tensile_surface_stress_averaged_over_directions_N_per_m": -1.8, "outer_atoms_move_out_from_slab_middle_A": {"Mg": -1.38}}, "structure": {"cell": {"a": 12.549, "b": 7.234, "c": 5.925}, "sites": [["Mg", "4c", 0.2347, 0.25, 0.4979], ["Al", "4a", 0, 0, 0], ["Al", "4c", 0.4149, 0.25, 0.91], ["S", "4c", 0.0739, 0.25, 0.7711], ["S", "4c", 0.4158, 0.25, 0.2868], ["S", "8d", 0.158, 0.5048, 0.2396]], "relaxed_in": "r²SCAN", "starting_structure": "a measured one from the Crystallography Open Database", "slab": {"atoms": 56, "thickness_A": 25.1, "surface_cell": {"a": 5.93, "b": 7.23, "gamma": 90.0}}}, "ground_state": {"method": "r²SCAN", "program": "our DFT code", "energy_above_hull_meV_per_atom": 0, "magnetic_order": "none"}, "notes_on_the_results": {"notes": ["Relaxing moves Mg atoms by up to 1.5 Å, so the values are of a face that has rearranged, and may no longer end as it was cut.", "The remaining notes are on the crystal's structure and ground state.", "Only estimates put some other structures of this formula higher, so one may still be lower. They rest on stored DFT results in ABINIT's r²SCAN, shifted by a fit to the scale of our DFT code's r²SCAN. Only the shift depends on structures that a learned potential relaxed."]}, "run_times": {"this_property": ["The learned potential PET-OMat, first guess at the structure, which DFT may not use (28 atoms): 15 s on 4 vCPUs (Intel Xeon).", "The learned potential PET-OMat, screening and relaxations of candidate slabs, 3 runs (at most 128 atoms): from 1.7 min (1 face) to 7.0 min (13 faces) on 16 vCPUs, summing to 10 min.", "Our DFT code, r²SCAN relaxation in a fixed cell, 6 runs (cell with vacuum): from 15 s (28 atoms, 9 k-points, 5 steps) to 65 s (84 atoms, 6 k-points, 6 steps) on 16 vCPUs (AMD EPYC), summing to 3.9 min.", "Our DFT code, r²SCAN single point, 7 runs: from 19 s (28 atoms, 24 k-points) to 41 s (28 atoms, 12 k-points, cell with vacuum) on 4 vCPUs (AMD EPYC), summing to 3.6 min.", "Our DFT code, r²SCAN single point, 5 runs (cell with vacuum): from 27 s (56 atoms, 8 k-points) to 46 s (84 atoms, 8 k-points) on 16 vCPUs (AMD EPYC), summing to 2.9 min.", "Our DFT code, r²SCAN single point with band energies, 3 runs (cell with vacuum): from 69 s (56 atoms, 12 k-points, bands at 22 k-points) to 1.9 min (84 atoms, 8 k-points, bands at 18 k-points) on 16 vCPUs (AMD EPYC), summing to 4.7 min.", "Our DFT code, r²SCAN single point with band energies (28 atoms, 18 k-points, bands at 1 k-point): 11 s on 4 vCPUs (AMD EPYC).", "Our DFT code, HSE06 single point with band energies (28 atoms, 18 k-points, bands at 4 k-points): 47 s on 16 vCPUs (AMD EPYC).", "Our DFT code, HSE06 single point, 3 runs (cell with vacuum): from 97 s (28 atoms, 6 k-points) to 10 min (56 atoms, 3 k-points) on 16 vCPUs (AMD EPYC), summing to 16 min.", "Together these used 11 vCPU-hours.", "These runs were for 3 cuts of its faces together."]}}